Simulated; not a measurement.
{"formula": "Ca3ZnAl3Ge2", "space_group": "P-62m", "property": "electric field gradients and quadrupole couplings", "method": {"name": "r²SCAN", "program": "dft", "known_error": "In our tests on 74 crystals, 83 quadrupole couplings of various elements lay typically 10% from the measured ones, and within 25% four times in five, though small ones can be far off."}, "notes": ["The gradients are for atoms at rest. Vzz is the tensor's principal value of largest size. A coupling is the size of eQVzz/h, for the isotope's tabulated quadrupole moment Q (Stone, IAEA, INDC(NDS)-0833, 2021)."], "caution": "Some of these results are doubtful; see the notes after them.", "values": {"sites": {"Ca": {"Vzz_1e21_V_per_m2": 1.27, "asymmetry": 0.35, "isotope": "43Ca", "quadrupole_coupling_size_MHz": 1.25, "highest_NQR_line_MHz": 0.264}, "Zn": {"Vzz_1e21_V_per_m2": null}, "Al": {"Vzz_1e21_V_per_m2": -0.43, "asymmetry": 0.63, "Vzz_axis": "along c", "isotope": "27Al", "quadrupole_coupling_size_MHz": 1.52, "highest_NQR_line_MHz": 0.428}, "Ge": {"Vzz_1e21_V_per_m2": -13.3, "asymmetry": 0.0, "isotope": "73Ge", "quadrupole_coupling_size_MHz": 63.0, "highest_NQR_line_MHz": 10.5}}}, "structure": {"cell": {"a": 7.031, "c": 4.371}, "sites": [["Ca", "3f", 0.4191, 0, 0], ["Zn", "1a", 0, 0, 0], ["Al", "3g", 0.7616, 0, 0.5], ["Ge", "2d", "1/3", "2/3", 0.5]], "relaxed_in": "r²SCAN", "starting_structure": "a calculated one from the Alexandria database"}, "ground_state": {"method": "r²SCAN", "program": "dft", "energy_above_hull_meV_per_atom": 9, "magnetic_order": "none"}, "notes_on_the_results": {"notes": ["In 10²¹ V/m², Vzz comes out as +0.04 (asymmetry 0.00) at Zn. That isn't given as a value, since it changes much with the k-points.", "By Löwdin's projections, Al's p orbital along the axis of Vzz holds 0.94 electrons, and the two across it 0.72 each on average. These counts move charge from anions to cations, so they compare only between sites with like neighbours, and to about 0.03 electron. In our tests such counts followed large changes of a gradient, but not always those of about 10%.", "At Ca and Ge, a coarser mesh of k-points may change the gradient by up to a quarter, or by 0.04 × 10²¹ V/m² where it is small."]}, "run_times": {"this_property": ["r²SCAN single point with electric field gradients (9 atoms, 2,736 k-points): 15 s on 16 vCPUs (AMD EPYC).", "r²SCAN single point with electric field gradients (9 atoms, 1,215 k-points): 23 s on 4 vCPUs (AMD EPYC).", "r²SCAN single point (9 atoms, 539 k-points): 17 s on 4 vCPUs (AMD EPYC).", "Together these used 6.7 vCPU-minutes."]}}